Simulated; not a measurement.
{"formula": "Al3Sn(BO3)4", "space_group": "R32", "property": "relaxed structure and formation energy", "method": {"name": "r²SCAN", "program": "dft", "known_error": "On oxides and halides in our tests, it missed measured formation enthalpies by 0.07 eV per atom and volumes by 1% on average. Its competing phases and elements may have used any of our builds. Put on one zero, their energies agreed within 0.13 meV per atom in nine of ten, but about one magnetic run in fifty ended in another state."}, "notes": ["A learned potential took the relaxation's first steps, and DFT finished it. No distortion of lower symmetry was looked for, except any that an order of spins or orbitals brings, so the crystal may be unstable against one.", "The values with spin–orbit coupling rest on a further run, with no atom moved and the spins started along c. All the others leave it out.", "The hull is built from a list of measured and predicted phases of these elements, in the same method. Most of those were relaxed by a learned potential and then loosely by DFT, which in a few left the potential's cell as it was.", "A label such as B1 counts that element's sites, in the structure's order.", "Our list of phases has no other structure of this formula, so none was compared.", "Its gap is called direct or indirect in the zone of the magnetic cell, which is 4 times as large as the crystal's primitive cell and folds its bands.", "r²SCAN can choose the wrong magnetic order, or give one to a crystal that really has none."], "caution": "Some of these results are doubtful; see the notes after them.", "values": {"formation_energy_eV_per_atom": -2.699, "energy_above_hull_meV_per_atom": 56, "cohesive_energy_eV_per_atom": 6.34, "band_gap_eV": 0.37, "gap_is_direct": false, "least_direct_gap_eV": 0.43, "density_g_per_cm3": 4.02, "volume_Å3_per_atom": 8.98, "magnetic_order": "antiferromagnetic", "kind_of_order_is_decided_in_this_method": true, "net_moment_μB_per_formula_unit": 0.0, "formation_energy_with_spin_orbit_eV_per_atom": -2.697, "band_gap_with_spin_orbit_eV": 0.37, "dimensions_of_bonding": 3, "is_polar": false, "nearest_neighbours_Å": {"B–O": 1.37, "Al–O": 1.87, "Sn–O": 2.32}, "neighbours": {"Al": "6 O (2 at 1.87 and 4 at 1.92 Å) [AlO₆ octahedron, angles 78 to 97°]", "Sn": "6 O at 2.32 Å [distorted SnO₆ trigonal prism]", "B1 and B2": "3 O at 1.37 to 1.38 Å", "O1 and O2": "1 B at 1.37 to 1.38 Å and 2 Al at 1.92 Å", "O3": "1 B at 1.37 Å, 1 Al at 1.87 Å (B–O–Al 135°) and 1 Sn at 2.32 Å"}, "shortest_distances_of_other_pairs_Å": {"Al–Al": 2.98, "Al–Sn": 3.64}, "lowest_mixture_of_other_formulas": [{"formula": "Al4B6O15", "space_group": "R3", "share_of_atoms": 0.703, "formation_energy_eV_per_atom": -2.88, "structure_is_from": "the Materials Project"}, {"formula": "AlSnO(BO3)", "space_group": "Pnma", "share_of_atoms": 0.175, "formation_energy_eV_per_atom": -2.542, "structure_is_by_analogy": true}, {"formula": "SnO2", "space_group": "P4_2/mnm", "share_of_atoms": 0.075, "formation_energy_eV_per_atom": -1.869, "structure_is_from": "the Materials Project"}, {"formula": "Al8O5(BO4)(BO3)3", "space_group": "C2/m", "share_of_atoms": 0.047, "formation_energy_eV_per_atom": -3.087}], "energy_above_that_mixture_meV_per_atom": 56}, "structure": {"cell": {"a": 9.305, "c": 7.185}, "sites": [["Al", "9d", 0.5569, 0, 0], ["Sn", "3a", 0, 0, 0], ["B", "3b", 0, 0, 0.5], ["B", "9e", 0.4446, 0, 0.5], ["O", "9e", 0.5918, 0, 0.5], ["O", "9e", 0.8515, 0, 0.5], ["O", "18f", 0.0335, 0.2185, 0.1867]], "relaxed_in": "r²SCAN", "before_relaxation": {"source": "a calculated one from the Alexandria database", "space_group": "R32", "cell": {"a": 9.391, "c": 7.276}, "sites": [["Al", "9d", 0.5567, 0, 0], ["Sn", "3a", 0, 0, 0], ["B", "3b", 0, 0, 0.5], ["B", "9e", 0.4449, 0, 0.5], ["O", "9e", 0.592, 0, 0.5], ["O", "9e", 0.8517, 0, 0.5], ["O", "18f", 0.0332, 0.2189, 0.1871]]}}, "notes_on_the_results": {"notes": ["Through its 6 O, Al shares edges with 2 Al, and corners with 2 Sn and 6 B. Through its 6 O, Sn shares corners with 6 Al and 6 B. Through its 3 O, B1 shares corners with 6 Al. Through its 3 O, B2 shares corners with 4 Al and 2 Sn.", "The formation energy is relative to fcc Al, grey Sn, α-rhombohedral B and O₂ molecules.", "In r²SCAN, a gap as narrow as this crystal's is often half the real one, or less.", "By the formula's charges, its Sn has a partly filled s shell, so in the real crystal those ions may split into two valences, and have no moments. In our tests the lowest forms of BaBiO₃, SrBiO₃ and BiO₂ had two Bi sites and no moments."]}, "run_times": {"relaxation_and_ground_state": ["The learned potential PET-MAD, first guess at the structure, which DFT may not use (20 atoms): 16 s on 4 vCPUs (Intel Xeon).", "r²SCAN single point, 4 runs (20 atoms): from 8 s (100 k-points, light settings) to 16 s (128 k-points, spin-polarised, light settings) on 4 vCPUs (AMD EPYC), summing to 53 s.", "r²SCAN single point, 7 runs (spin-polarised): from 8 s (40 atoms, 50 k-points, light settings) to 41 s (40 atoms, 128 k-points) on 16 vCPUs (AMD EPYC), summing to 2.4 min.", "r²SCAN relaxation (20 atoms, 208 k-points, spin-polarised, 6 steps): 17 s on 16 vCPUs (AMD EPYC).", "r²SCAN single point with band energies, 3 runs (80 atoms, spin-polarised): from 30 s (25 k-points, bands at 11 k-points) to 67 s (4×4×4 k-mesh, bands at 28 k-points) on 16 vCPUs (AMD EPYC), summing to 2.6 min.", "r²SCAN+SOC single point with band energies (80 atoms, 25 k-points, bands at 11 k-points): 76 s on 16 vCPUs (AMD EPYC).", "Together these used 1.8 vCPU-hours."]}}